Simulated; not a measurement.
{"formula": "Fe2C", "space_group": "Pnnm", "property": "electric field gradients and quadrupole couplings", "method": {"name": "r²SCAN", "program": "dft", "known_error": "In our tests on 74 crystals, none a known magnet or with a U, 83 quadrupole couplings lay typically 10% from the measured ones, but small ones can be far off, and in four salts with nearly degenerate d orbitals Fe's Mössbauer splittings were mostly 1.6 to 3 times too large."}, "notes": ["The gradients are for atoms at rest. Vzz is the tensor's principal value of largest size.", "The gradients are those of the magnetic state, whose order, uneven filling of the orbitals or slight distortion can give a site a gradient or an asymmetry that the structure's symmetry forbids. Where it makes a site's atoms differ, the largest is given.", "The remaining notes are on the crystal's structure and ground state.", "r²SCAN puts the magnetic metals Cr, Fe and Co too low in energy beside many of their compounds, so one that has been made can seem unstable, most of all where that element is among its competing phases.", "r²SCAN can give a metal moments that are too large, or that the real one lacks, and can choose the wrong order."], "caution": "Some of these results are doubtful; see the notes after them.", "structure": {"cell": {"a": 4.215, "b": 4.815, "c": 2.798}, "sites": [["Fe", "4g", 0.2492, 0.3419, 0], ["C", "2a", 0, 0, 0]], "relaxed_in": "r²SCAN", "starting_structure": "a calculated one from the Materials Project"}, "values": {"sites": {"Fe": {"Vzz_1e21_V_per_m2": -2.97, "asymmetry": 0.28}, "C": {"Vzz_1e21_V_per_m2": -0.35, "asymmetry": 0.81, "Vzz_axis": "along c"}}}, "ground_state": {"method": "r²SCAN", "program": "dft", "energy_above_hull_meV_per_atom": 199, "magnetic_order": "ferromagnetic", "kind_of_order_is_decided_in_this_method": false}, "notes_on_the_results": {"notes": ["By Löwdin's projections, C's p orbital along the axis of Vzz holds 1.18 electrons, and the two across it 1.19 each on average. These counts move charge from anions to cations, so they compare only between sites with like neighbours, and to about 0.03 electron. In our tests an imbalance of under 0.2 electron followed the gradient poorly.", "At Fe, a coarser mesh of k-points may change the gradient by up to a quarter, or by 0.04 × 10²¹ V/m² where it is small.", "Where the asymmetry is near 1, Vzz's sign and axis say little.", "The remaining notes are on the crystal's structure and ground state.", "The magnetic order is undecided, since the lowest states are too close to rank with confidence."]}, "run_times": {"this_property": ["r²SCAN single point with electric field gradients, 2 runs (6 atoms, spin-polarised): 29 s (3,168 k-points) and 65 s (6,720 k-points) on 16 vCPUs (AMD EPYC).", "r²SCAN single point (6 atoms, 1,728 k-points, spin-polarised): 28 s on 16 vCPUs (AMD EPYC).", "Together these used 33 vCPU-minutes."]}}